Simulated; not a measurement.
{"series": "Si on the C site of 4H-SiC in a stack of SiO₂ on the polar faces of 4H-SiC, by its depth at interface 1, the Si face, (0001), of 4H-SiC under SiO₂", "what_changes": "its depth, and with it the local bonds and strain, and the potential of any built-in field, which in a glass is an accident of this small cell", "about": "These values are gathered from the members' own records, and the series may have further members that aren't given here. A pair of members is compared in the methods that have both. The methods disagree on it if two put it in opposite orders, each by more than any stated margin, and it's otherwise too close to tell if one is within that margin. Signs are counted likewise. A percentage is null where the mean size is within the margin. Agreement between methods doesn't show that they're right.", "quantities": [{"quantity": "the level +2/+1, in eV over the valence edge of 4H-SiC", "methods_and_checks": ["Plane-wave PAW DFT, with waves that fade out about a cutoff of 510 eV and end at 561, the one k-point (¼, ¼, ¼) and 0.01 eV of Gaussian smearing. The meta-GGA r²SCAN and the screened hybrid HSE06 each relaxed all the atoms, at a fixed lattice. Each cell is a periodic stack of 200 to 350 atoms or so, and a charge's images are corrected for in a model of layered dielectrics. Each charge has the lowest form that a search found near that site with the charge kept at the defect. Where a level lies outside the stack's gap, one of its charges is only metastable, and may lie several eV over a form that gives its carrier to the bands. A layer's band edges are calculated apart, in the same functional on a k-mesh, and lined up by the potential at its inner atoms. They are the bulk material's, and lack a thin layer's confinement, though a monolayer's are those of the lone sheet. A crystal's have r²SCAN's shift from spin–orbit coupling, which nothing else has, and a glass's lie in the tails of its bands. Against 10 measured levels of dangling bonds at Si and SiC under SiO₂, HSE06 was 0.58 eV off on average (28% of the gap). That failed our check, as it did no better between like cases than predicting no change. On Si its +1/0 levels were on average 0.31 eV too low (28%), and its 0/−1 levels 0.13 eV too high (12%). On SiC those of a C adatom over a second-layer C, which may not be the measured centre, were 2.01 eV too high (62%). On the hollow site, which was tried afterwards, its +1/0 level was 0.43 eV too low (13%), and its 0/−1 level 0.92 eV too high (28%). Against 46 measured levels of main-group defects in bulk crystals, placed in the middle of such stacks' channels, HSE06 gave a value for 43, and was 0.13 eV off on average (7% of the gap). That missed our marks, but beat predicting no change between like cases. Against 24 measured levels of transition metals placed likewise, HSE06 was 0.18 eV off on average (13% of the gap). That passed our check. Against 9 measured levels in insulators, which are less surely assigned, HSE06 gave a value for 7, and was 0.54 eV off on average (8% of the insulator's calculated gap), mostly too low. That missed our marks, but beat predicting no change between like cases. Against 36 measured valence offsets at insulators, HSE06 was 0.73 eV off on average (36% of their size), mostly too low. That missed our marks, but beat predicting no change between like cases. HSE06's isotropic hyperfine couplings were a median of 22% from 9 measured ones. That missed our marks, but beat predicting no change between like cases."], "members": [{"member": "6.4 Å into the 4H-SiC from interface 1, the Si face, (0001), of 4H-SiC under SiO₂ (at C102, which was bonded to four Si)", "HSE06": -0.26, "HISS": -0.23, "TASK": -0.4, "r²SCAN": -0.31}, {"member": "3.8 Å into the 4H-SiC from interface 1, the Si face, (0001), of 4H-SiC under SiO₂ (at C125, which was bonded to four Si)", "HSE06": -0.28, "HISS": -0.19, "TASK": -0.4}, {"member": "1.1 Å into the 4H-SiC from interface 1, the Si face, (0001), of 4H-SiC under SiO₂ (at C162, which was bonded to four Si)", "HSE06": -0.16, "HISS": 0.1, "TASK": -0.68, "r²SCAN": -0.67}], "agreement": {"margin": 0.05, "HISS against HSE06": {"on_each_member's_sign": {"agree": 2, "disagree": 1}, "on_each_pair's_order": {"agree": 2, "disagree": 0, "too_close_to_tell": 1}, "mean_difference": 0.127, "mean_absolute_difference_as_percent_of_the_mean_size": 54.3, "mean_absolute_difference_in_changes_between_members_as_percent_of_their_mean_size": 191.7}, "TASK against HSE06": {"on_each_member's_sign": {"agree": 3, "disagree": 0}, "on_each_pair's_order": {"agree": 0, "disagree": 2, "too_close_to_tell": 1}, "mean_difference": -0.26, "mean_absolute_difference_as_percent_of_the_mean_size": 111.4, "mean_absolute_difference_in_changes_between_members_as_percent_of_their_mean_size": 333.3}, "r²SCAN against HSE06": {"on_each_member's_sign": {"agree": 2, "disagree": 0}, "on_each_pair's_order": {"agree": 0, "disagree": 1}, "mean_difference": -0.28, "mean_absolute_difference_as_percent_of_the_mean_size": 133.3, "mean_absolute_difference_in_changes_between_members_as_percent_of_their_mean_size": 460.0}}}, {"quantity": "the level +1/0, in eV over the valence edge of 4H-SiC", "methods_and_checks": ["Plane-wave PAW DFT, with waves that fade out about a cutoff of 510 eV and end at 561, the one k-point (¼, ¼, ¼) and 0.01 eV of Gaussian smearing. The meta-GGA r²SCAN and the screened hybrid HSE06 each relaxed all the atoms, at a fixed lattice. Each cell is a periodic stack of 200 to 350 atoms or so, and a charge's images are corrected for in a model of layered dielectrics. Each charge has the lowest form that a search found near that site with the charge kept at the defect. Where a level lies outside the stack's gap, one of its charges is only metastable, and may lie several eV over a form that gives its carrier to the bands. A layer's band edges are calculated apart, in the same functional on a k-mesh, and lined up by the potential at its inner atoms. They are the bulk material's, and lack a thin layer's confinement, though a monolayer's are those of the lone sheet. A crystal's have r²SCAN's shift from spin–orbit coupling, which nothing else has, and a glass's lie in the tails of its bands. Against 10 measured levels of dangling bonds at Si and SiC under SiO₂, HSE06 was 0.58 eV off on average (28% of the gap). That failed our check, as it did no better between like cases than predicting no change. On Si its +1/0 levels were on average 0.31 eV too low (28%), and its 0/−1 levels 0.13 eV too high (12%). On SiC those of a C adatom over a second-layer C, which may not be the measured centre, were 2.01 eV too high (62%). On the hollow site, which was tried afterwards, its +1/0 level was 0.43 eV too low (13%), and its 0/−1 level 0.92 eV too high (28%). Against 46 measured levels of main-group defects in bulk crystals, placed in the middle of such stacks' channels, HSE06 gave a value for 43, and was 0.13 eV off on average (7% of the gap). That missed our marks, but beat predicting no change between like cases. Against 24 measured levels of transition metals placed likewise, HSE06 was 0.18 eV off on average (13% of the gap). That passed our check. Against 9 measured levels in insulators, which are less surely assigned, HSE06 gave a value for 7, and was 0.54 eV off on average (8% of the insulator's calculated gap), mostly too low. That missed our marks, but beat predicting no change between like cases. Against 36 measured valence offsets at insulators, HSE06 was 0.73 eV off on average (36% of their size), mostly too low. That missed our marks, but beat predicting no change between like cases. HSE06's isotropic hyperfine couplings were a median of 22% from 9 measured ones. That missed our marks, but beat predicting no change between like cases."], "members": [{"member": "6.4 Å into the 4H-SiC from interface 1, the Si face, (0001), of 4H-SiC under SiO₂ (at C102, which was bonded to four Si)", "HSE06": 0.31, "HISS": 0.45, "TASK": 0.1, "r²SCAN": 0.09}, {"member": "3.8 Å into the 4H-SiC from interface 1, the Si face, (0001), of 4H-SiC under SiO₂ (at C125, which was bonded to four Si)", "HSE06": 0.25, "HISS": 0.4, "TASK": 0.03, "r²SCAN": 0.02}, {"member": "1.1 Å into the 4H-SiC from interface 1, the Si face, (0001), of 4H-SiC under SiO₂ (at C162, which was bonded to four Si)", "HSE06": 0.15, "HISS": 0.3, "TASK": -0.06, "r²SCAN": -0.08}], "agreement": {"margin": 0.05, "HISS against HSE06": {"on_each_member's_sign": {"agree": 3, "disagree": 0}, "on_each_pair's_order": {"agree": 2, "disagree": 0, "too_close_to_tell": 1}, "mean_difference": 0.147, "mean_absolute_difference_as_percent_of_the_mean_size": 62.0, "mean_absolute_difference_in_changes_between_members_as_percent_of_their_mean_size": 6.3}, "TASK against HSE06": {"on_each_member's_sign": {"agree": 1, "disagree": 1, "too_close_to_tell": 1}, "on_each_pair's_order": {"agree": 3, "disagree": 0}, "mean_difference": -0.213, "mean_absolute_difference_as_percent_of_the_mean_size": 90.1, "mean_absolute_difference_in_changes_between_members_as_percent_of_their_mean_size": 6.3}, "r²SCAN against HSE06": {"on_each_member's_sign": {"agree": 1, "disagree": 1, "too_close_to_tell": 1}, "on_each_pair's_order": {"agree": 3, "disagree": 0}, "mean_difference": -0.227, "mean_absolute_difference_as_percent_of_the_mean_size": 95.8, "mean_absolute_difference_in_changes_between_members_as_percent_of_their_mean_size": 6.3}}}, {"quantity": "the formation energy of charge +2, in eV, with atoms exchanged with their elements and the Fermi level at the valence edge of 4H-SiC", "methods_and_checks": ["Plane-wave PAW DFT, with waves that fade out about a cutoff of 510 eV and end at 561, the one k-point (¼, ¼, ¼) and 0.01 eV of Gaussian smearing. The meta-GGA r²SCAN and the screened hybrid HSE06 each relaxed all the atoms, at a fixed lattice. Each cell is a periodic stack of 200 to 350 atoms or so, and a charge's images are corrected for in a model of layered dielectrics. Each charge has the lowest form that a search found near that site with the charge kept at the defect. Where a level lies outside the stack's gap, one of its charges is only metastable, and may lie several eV over a form that gives its carrier to the bands. A layer's band edges are calculated apart, in the same functional on a k-mesh, and lined up by the potential at its inner atoms. They are the bulk material's, and lack a thin layer's confinement, though a monolayer's are those of the lone sheet. A crystal's have r²SCAN's shift from spin–orbit coupling, which nothing else has, and a glass's lie in the tails of its bands. Against 10 measured levels of dangling bonds at Si and SiC under SiO₂, HSE06 was 0.58 eV off on average (28% of the gap). That failed our check, as it did no better between like cases than predicting no change. On Si its +1/0 levels were on average 0.31 eV too low (28%), and its 0/−1 levels 0.13 eV too high (12%). On SiC those of a C adatom over a second-layer C, which may not be the measured centre, were 2.01 eV too high (62%). On the hollow site, which was tried afterwards, its +1/0 level was 0.43 eV too low (13%), and its 0/−1 level 0.92 eV too high (28%). Against 46 measured levels of main-group defects in bulk crystals, placed in the middle of such stacks' channels, HSE06 gave a value for 43, and was 0.13 eV off on average (7% of the gap). That missed our marks, but beat predicting no change between like cases. Against 24 measured levels of transition metals placed likewise, HSE06 was 0.18 eV off on average (13% of the gap). That passed our check. Against 9 measured levels in insulators, which are less surely assigned, HSE06 gave a value for 7, and was 0.54 eV off on average (8% of the insulator's calculated gap), mostly too low. That missed our marks, but beat predicting no change between like cases. Against 36 measured valence offsets at insulators, HSE06 was 0.73 eV off on average (36% of their size), mostly too low. That missed our marks, but beat predicting no change between like cases. HSE06's isotropic hyperfine couplings were a median of 22% from 9 measured ones. That missed our marks, but beat predicting no change between like cases."], "members": [{"member": "6.4 Å into the 4H-SiC from interface 1, the Si face, (0001), of 4H-SiC under SiO₂ (at C102, which was bonded to four Si)", "HSE06": 4.01, "HISS": 3.99, "r²SCAN": 4.39}, {"member": "3.8 Å into the 4H-SiC from interface 1, the Si face, (0001), of 4H-SiC under SiO₂ (at C125, which was bonded to four Si)", "HSE06": 3.54, "HISS": 3.41}, {"member": "1.1 Å into the 4H-SiC from interface 1, the Si face, (0001), of 4H-SiC under SiO₂ (at C162, which was bonded to four Si)", "HSE06": 3.2, "HISS": 2.76, "r²SCAN": 4.09}], "agreement": {"margin": 0.05, "all methods": {"on_each_member's_sign": {"agree": 3, "disagree": 0}, "on_each_pair's_order": {"agree": 3, "disagree": 0}}, "HISS against HSE06": {"on_each_member's_sign": {"agree": 3, "disagree": 0}, "on_each_pair's_order": {"agree": 3, "disagree": 0}, "mean_difference": -0.197, "mean_absolute_difference_as_percent_of_the_mean_size": 5.5, "mean_absolute_difference_in_changes_between_members_as_percent_of_their_mean_size": 51.9}, "r²SCAN against HSE06": {"on_each_member's_sign": {"agree": 2, "disagree": 0}, "on_each_pair's_order": {"agree": 1, "disagree": 0}, "mean_difference": 0.635, "mean_absolute_difference_as_percent_of_the_mean_size": 17.6, "mean_absolute_difference_in_changes_between_members_as_percent_of_their_mean_size": 63.0}}}, {"quantity": "the formation energy of charge +1, in eV, with atoms exchanged with their elements and the Fermi level at the valence edge of 4H-SiC", "methods_and_checks": ["Plane-wave PAW DFT, with waves that fade out about a cutoff of 510 eV and end at 561, the one k-point (¼, ¼, ¼) and 0.01 eV of Gaussian smearing. The meta-GGA r²SCAN and the screened hybrid HSE06 each relaxed all the atoms, at a fixed lattice. Each cell is a periodic stack of 200 to 350 atoms or so, and a charge's images are corrected for in a model of layered dielectrics. Each charge has the lowest form that a search found near that site with the charge kept at the defect. Where a level lies outside the stack's gap, one of its charges is only metastable, and may lie several eV over a form that gives its carrier to the bands. A layer's band edges are calculated apart, in the same functional on a k-mesh, and lined up by the potential at its inner atoms. They are the bulk material's, and lack a thin layer's confinement, though a monolayer's are those of the lone sheet. A crystal's have r²SCAN's shift from spin–orbit coupling, which nothing else has, and a glass's lie in the tails of its bands. Against 10 measured levels of dangling bonds at Si and SiC under SiO₂, HSE06 was 0.58 eV off on average (28% of the gap). That failed our check, as it did no better between like cases than predicting no change. On Si its +1/0 levels were on average 0.31 eV too low (28%), and its 0/−1 levels 0.13 eV too high (12%). On SiC those of a C adatom over a second-layer C, which may not be the measured centre, were 2.01 eV too high (62%). On the hollow site, which was tried afterwards, its +1/0 level was 0.43 eV too low (13%), and its 0/−1 level 0.92 eV too high (28%). Against 46 measured levels of main-group defects in bulk crystals, placed in the middle of such stacks' channels, HSE06 gave a value for 43, and was 0.13 eV off on average (7% of the gap). That missed our marks, but beat predicting no change between like cases. Against 24 measured levels of transition metals placed likewise, HSE06 was 0.18 eV off on average (13% of the gap). That passed our check. Against 9 measured levels in insulators, which are less surely assigned, HSE06 gave a value for 7, and was 0.54 eV off on average (8% of the insulator's calculated gap), mostly too low. That missed our marks, but beat predicting no change between like cases. Against 36 measured valence offsets at insulators, HSE06 was 0.73 eV off on average (36% of their size), mostly too low. That missed our marks, but beat predicting no change between like cases. HSE06's isotropic hyperfine couplings were a median of 22% from 9 measured ones. That missed our marks, but beat predicting no change between like cases."], "members": [{"member": "6.4 Å into the 4H-SiC from interface 1, the Si face, (0001), of 4H-SiC under SiO₂ (at C102, which was bonded to four Si)", "HSE06": 3.75, "HISS": 3.76, "r²SCAN": 4.08}, {"member": "3.8 Å into the 4H-SiC from interface 1, the Si face, (0001), of 4H-SiC under SiO₂ (at C125, which was bonded to four Si)", "HSE06": 3.26, "HISS": 3.23, "r²SCAN": 3.61}, {"member": "1.1 Å into the 4H-SiC from interface 1, the Si face, (0001), of 4H-SiC under SiO₂ (at C162, which was bonded to four Si)", "HSE06": 3.04, "HISS": 2.86, "r²SCAN": 3.42}], "agreement": {"margin": 0.05, "all methods": {"on_each_member's_sign": {"agree": 3, "disagree": 0}, "on_each_pair's_order": {"agree": 3, "disagree": 0}}, "HISS against HSE06": {"on_each_member's_sign": {"agree": 3, "disagree": 0}, "on_each_pair's_order": {"agree": 3, "disagree": 0}, "mean_difference": -0.0667, "mean_absolute_difference_as_percent_of_the_mean_size": 2.2, "mean_absolute_difference_in_changes_between_members_as_percent_of_their_mean_size": 26.8}, "r²SCAN against HSE06": {"on_each_member's_sign": {"agree": 3, "disagree": 0}, "on_each_pair's_order": {"agree": 3, "disagree": 0}, "mean_difference": 0.353, "mean_absolute_difference_as_percent_of_the_mean_size": 10.5, "mean_absolute_difference_in_changes_between_members_as_percent_of_their_mean_size": 7.0}}}, {"quantity": "the formation energy of charge 0, in eV, with atoms exchanged with their elements", "methods_and_checks": ["Plane-wave PAW DFT, with waves that fade out about a cutoff of 510 eV and end at 561, the one k-point (¼, ¼, ¼) and 0.01 eV of Gaussian smearing. The meta-GGA r²SCAN and the screened hybrid HSE06 each relaxed all the atoms, at a fixed lattice. Each cell is a periodic stack of 200 to 350 atoms or so, and a charge's images are corrected for in a model of layered dielectrics. Each charge has the lowest form that a search found near that site with the charge kept at the defect. Where a level lies outside the stack's gap, one of its charges is only metastable, and may lie several eV over a form that gives its carrier to the bands. A layer's band edges are calculated apart, in the same functional on a k-mesh, and lined up by the potential at its inner atoms. They are the bulk material's, and lack a thin layer's confinement, though a monolayer's are those of the lone sheet. A crystal's have r²SCAN's shift from spin–orbit coupling, which nothing else has, and a glass's lie in the tails of its bands. Against 10 measured levels of dangling bonds at Si and SiC under SiO₂, HSE06 was 0.58 eV off on average (28% of the gap). That failed our check, as it did no better between like cases than predicting no change. On Si its +1/0 levels were on average 0.31 eV too low (28%), and its 0/−1 levels 0.13 eV too high (12%). On SiC those of a C adatom over a second-layer C, which may not be the measured centre, were 2.01 eV too high (62%). On the hollow site, which was tried afterwards, its +1/0 level was 0.43 eV too low (13%), and its 0/−1 level 0.92 eV too high (28%). Against 46 measured levels of main-group defects in bulk crystals, placed in the middle of such stacks' channels, HSE06 gave a value for 43, and was 0.13 eV off on average (7% of the gap). That missed our marks, but beat predicting no change between like cases. Against 24 measured levels of transition metals placed likewise, HSE06 was 0.18 eV off on average (13% of the gap). That passed our check. Against 9 measured levels in insulators, which are less surely assigned, HSE06 gave a value for 7, and was 0.54 eV off on average (8% of the insulator's calculated gap), mostly too low. That missed our marks, but beat predicting no change between like cases. Against 36 measured valence offsets at insulators, HSE06 was 0.73 eV off on average (36% of their size), mostly too low. That missed our marks, but beat predicting no change between like cases. HSE06's isotropic hyperfine couplings were a median of 22% from 9 measured ones. That missed our marks, but beat predicting no change between like cases."], "members": [{"member": "6.4 Å into the 4H-SiC from interface 1, the Si face, (0001), of 4H-SiC under SiO₂ (at C102, which was bonded to four Si)", "HSE06": 4.05, "HISS": 4.2, "r²SCAN": 4.17}, {"member": "3.8 Å into the 4H-SiC from interface 1, the Si face, (0001), of 4H-SiC under SiO₂ (at C125, which was bonded to four Si)", "HSE06": 3.5, "HISS": 3.62, "r²SCAN": 3.64}, {"member": "1.1 Å into the 4H-SiC from interface 1, the Si face, (0001), of 4H-SiC under SiO₂ (at C162, which was bonded to four Si)", "HSE06": 3.19, "HISS": 3.17, "r²SCAN": 3.34}], "agreement": {"margin": 0.05, "all methods": {"on_each_member's_sign": {"agree": 3, "disagree": 0}, "on_each_pair's_order": {"agree": 3, "disagree": 0}}, "HISS against HSE06": {"on_each_member's_sign": {"agree": 3, "disagree": 0}, "on_each_pair's_order": {"agree": 3, "disagree": 0}, "mean_difference": 0.0833, "mean_absolute_difference_as_percent_of_the_mean_size": 2.7, "mean_absolute_difference_in_changes_between_members_as_percent_of_their_mean_size": 19.8}, "r²SCAN against HSE06": {"on_each_member's_sign": {"agree": 3, "disagree": 0}, "on_each_pair's_order": {"agree": 3, "disagree": 0}, "mean_difference": 0.137, "mean_absolute_difference_as_percent_of_the_mean_size": 3.8, "mean_absolute_difference_in_changes_between_members_as_percent_of_their_mean_size": 3.5}}}]}